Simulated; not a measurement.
{"formula": "TlCuScS3", "space_group": "P2_1/m", "property": "optical response and colour of a metal", "method": {"name": "r²SCAN", "program": "dft", "known_error": "In our tests on 21 metals, its reflectance near 633 nm missed the measured one by 4 percentage points in the median, but by 19 to 28 in copper, TiN and AuAl₂, and in an earlier test by 38 in VN."}, "notes": ["The spectrum is that of independent particles, without local fields or spin–orbit coupling. The free electrons' damping isn't calculated, but taken as 0.1 eV. The transitions between bands are smeared by 0.1 eV, and their lifetimes, which would smooth peaks and dips, are left out.", "A reflectance is a flat surface's at normal incidence, and the colour is that of its mirror reflection in daylight. They and ε are means over polarisations. The film is free-standing and has that mean ε, and the sunlight is AM1.5G. The sphere is far smaller than the wavelength, and a value for a range is a mean over photon energy.", "The lowest plasmon is taken as the first energy at which ε₁ rises through zero with an ε₂ under 2, or under 5 if that zero is sharp. The strongest peak of energy loss can lie far higher. Over 8 eV ε₁ often grazes zero, so the plasmon can be many eV wide, and another zero could have counted. Its energy hasn't been tested against measurement."], "structure": {"cell": {"a": 8.507, "b": 3.754, "c": 9.056, "beta": 110.1}, "sites": [["Tl", "2e", 0.2096, 0.25, 0.2265], ["Cu", "2e", 0.0836, 0.25, 0.6005], ["Sc", "2e", 0.6724, 0.25, 0.143], ["S", "2e", 0.1217, 0.25, 0.8638], ["S", "2e", 0.5318, 0.25, 0.8445], ["S", "2e", 0.8007, 0.25, 0.459]], "relaxed_in": "r²SCAN", "starting_structure": "a calculated one from the Alexandria database"}, "values": {"unscreened_plasma_energy_of_free_electrons_eV": 1.91, "least_unscreened_plasma_energy_over_polarisations_eV": 1.04, "polarisation_of_plasmon_and_onset": "in the direction in which the crystal conducts best", "lowest_plasmon_eV": 8.25, "interband_onset_eV": null, "reflectance_percent": {"450 nm": 29, "550 nm": 19, "633 nm": 21, "650 nm": 20}, "permittivity_at_633_nm": {"ε1": 6.8, "ε2": 1.8}, "interband_ε2": {"0.5 eV": 16, "0.75 eV": 5.6, "1 eV": 3.4, "1.25 eV": 2.1, "1.5 eV": 1.2, "2 eV": 2.0, "3 eV": 4.5, "5 eV": 9.8}, "colour_CIELAB": {"L*": 53, "a*": 7, "b*": -10, "C*": 12}, "sunlight_absorbed_by_an_opaque_piece_percent": 75, "daylight_through_a_10_nm_film_percent": 74, "width_of_hyperbolic_range_eV": 0.0, "absorption_of_a_small_sphere_in_water_um2_per_um3": {"400 to 700 nm": 5.4, "700 to 1350 nm": 8.4}, "mean_interband_ε2_from_800_to_2500_nm": 4.5}, "ground_state": {"method": "r²SCAN", "program": "dft", "energy_above_hull_meV_per_atom": 54, "magnetic_order": "none"}, "notes_on_the_results": {"notes": ["The free electrons' plasma energy is 1.91 eV (2.7 along b, 1.6 at 10° from c and 1.0 nearly perpendicular to the bc plane). The plasmon is given for light polarised in the direction in which the crystal conducts best. That polarisation's ε₁ first rises through zero at 1.17 eV, but with an ε₂ of 3.4 that is too damped to count as a plasmon. With such a loss a zero counts only if its width is under a fifth of its energy, and this one's width is 0.92 eV. The lowest zero that is sharp, or has little loss, is the plasmon at 8.25 eV.", "Up to 8 eV, the mean ε₂ of the transitions between bands has local peaks of 3.0 at 2.1 eV and 9.7 at 5.0 eV. For light polarised in the direction in which the crystal conducts best, the ε₂ of the transitions between bands is already over 1 at 0.3 eV, the lowest energy that is looked at, so no onset is given. But it falls under 1 higher up. Counting only energies below 5 eV, it stays there longest from 1.63 eV, and that stretch ends at 1.91 eV. A clear window, in which it stays under 1 just above the plasmon, is looked for only where the plasmon lies under 5 eV.", "Between 0.5 and 5 eV, a small sphere of it in water absorbs with its most prominent peak at 0.94 eV, where its cross-section for each volume is 18 μm² per μm³ and ε is −2.5 + 3.6i for the polarisation that absorbs most. By 5 eV that cross-section has risen further, to 35. The sphere's plasmon needs ε₁ near −3.5 and a small ε₂.", "From 5.93 eV to 7.37 eV, ε₁ is negative for one polarisation and positive for another, and that is the widest of several such stretches. But to count as hyperbolic it has to be larger in size than ε₂ in both, and no such range is 0.05 eV wide. Within that stretch it comes nearest at 7.10 eV, where ε is −0.97 + 5.6i at 18° from a and 0.96 + 5.6i at 38° from c."]}, "run_times": {"this_property": ["r²SCAN single point with independent-particle optics (12 atoms, 240 k-points, 120-point k-mesh for the optics, 149 bands, k·p interpolation between the k-points): 41 s on 16 vCPUs (Intel Xeon)."]}}